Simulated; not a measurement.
{"formula": "BaLaMnSnO6", "space_group": "Cm", "property": "Mössbauer parameters", "of": {"nucleus": "119Sn"}, "method": {"name": "r²SCAN", "program": "dft", "known_error": "In our tests its isomer shifts missed 27 measured ones by 0.12 mm/s on average, and its splittings were typically a quarter off, and too large for tin(II)."}, "notes": ["The parameters are for atoms at rest. Velocities are for the γ ray of 23.87 keV. They are calculated without the U, on the structure and in the magnetic order that r²SCAN+U gave. The splitting has the sign of eQVzz, for the excited level's tabulated quadrupole moment Q of −132 mb (Stone, IAEA, INDC(NDS)-0833, 2021).", "The hyperfine field rests on the calculated magnetic order, leaves out its orbital and dipolar parts, and isn't given as a value. At Sb in Pd₂MnSb it was 15% too large (Phys. Rev. C 13, OSTI 7362589).", "The isomer shift is against CaSnO₃ or SnO₂, from the density at the nucleus by a straight line that is fitted to the measured shifts of 27 sites. How well it ranks similar crystals hasn't been tested.", "Spin–orbit coupling is left out, which can move the gradients at and beside Sn. In our tests it moved some heavy elements' by next to nothing, and Bi's in Bi₂Se₃ by over half.", "The gradients are those of the magnetic state, whose order, uneven filling of the orbitals or slight distortion can give a site a gradient or an asymmetry that the structure's symmetry forbids.", "The remaining notes are on the crystal's structure and ground state.", "In our tests on oxides, the gap in r²SCAN with a U missed measured ones by 0.5 eV on average, and was about as often too wide as too narrow.", "r²SCAN+U can choose the wrong magnetic order, or give one to a crystal that really has none."], "caution": "The crystal's structure or ground state is in some doubt; see the notes after the results.", "structure": {"cell": {"a": 10.02, "b": 5.616, "c": 5.641, "beta": 122.98}, "sites": [["Ba", "2a", 0, 0, 0], ["La", "2a", 0.495, 0, 0.4756], ["Mn", "2a", 0.7513, 0, 0.2525], ["Sn", "2a", 0.2482, 0, 0.7442], ["O", "2a", 0.0096, 0, 0.5492], ["O", "2a", 0.4839, 0, 0.89], ["O", "4b", 0.2105, 0.2702, 0.4616], ["O", "4b", 0.2858, 0.244, 0.0557]], "relaxed_in": "r²SCAN+U (U = 1.7 eV on Mn)", "starting_structure": "a calculated one from the Alexandria database"}, "values": {"sites": {"Sn": {"isomer_shift_mm_per_s": 0.21, "quadrupole_splitting_mm_per_s": 0.85, "Vzz_1e21_V_per_m2": -10.2, "asymmetry": 0.18, "Vzz_axis": "towards a neighbouring O", "contact_hyperfine_field_T": null}}}, "ground_state": {"method": "r²SCAN+U", "program": "dft", "energy_above_hull_meV_per_atom": 61, "magnetic_order": "ferromagnetic"}, "notes_on_the_results": {"notes": ["At Sn the calculation gives a contact hyperfine field of +50.7 T, counted as positive along the crystal's net spin moment.", "By Löwdin's projections, Sn's valence shell holds 0.79 s and 1.53 p electrons, of which the p orbital along the axis of Vzz holds 0.52 electrons, and the two across it 0.51 each on average. These counts move charge from anions to cations, so they compare only between sites with like neighbours, and to about 0.03 electron. In our tests an imbalance of under 0.2 electron followed the gradient poorly. In a few test crystals an s electron was worth about +3.6 mm/s of shift, and a p electron −0.4.", "The remaining notes are on the crystal's structure and ground state.", "The gap depends on the magnetic order: on the k-points of the final runs in r²SCAN+U, an order with opposed spins at +3.3 meV per Mn has a gap about 0.4 eV wider than the given order's.", "The electrons with a U may settle in several states, and this is the lowest that a search found in this cell."]}, "run_times": {"this_property": ["r²SCAN single point (10 atoms, 4×4×4 k-mesh, spin-polarised): 31 s on 4 vCPUs (AMD EPYC).", "r²SCAN single point, 2 runs (10 atoms, 300 k-points, spin-polarised): 28 to 47 s each on 16 vCPUs (AMD EPYC).", "r²SCAN single point with electric field gradients (10 atoms, 300 k-points, spin-polarised): 55 s on 16 vCPUs (AMD EPYC).", "Together these used 37 vCPU-minutes."]}}